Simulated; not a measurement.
{"formula": "BiGaCl4", "space_group": "C2/c", "property": "refractive index and optical absorption", "method": {"name": "r²SCAN with spin–orbit coupling, by independent particles, with the shift that would give HSE06's gap without the coupling, and without excitons, local fields or phonons", "program": "dft", "known_error": "In our tests it missed 15 measured gaps of compounds of Tl, Pb or Bi by 0.4 eV on average, mostly too low, and eight refractive indices were 4% too high."}, "notes": ["Each transition is smeared by 0.1 eV, which limits how well an onset is placed.", "The remaining notes are on the crystal's structure and ground state.", "Without spin–orbit coupling, the gap in r²SCAN+rVV10 of a compound of Pb, Bi or Po can be far wider than the real one, as it is in PbTe and Bi₂Te₃.", "With spin–orbit coupling a gap in r²SCAN+rVV10 is usually too narrow, so it needn't be nearer the real one than the gap without."], "structure": {"cell": {"a": 7.603, "b": 17.119, "c": 6.53, "beta": 117.58}, "sites": [["Ga", "4e", 0, 0.191, 0.25], ["Bi", "4e", 0, 0.4284, 0.25], ["Cl", "8f", 0.2294, 0.4477, 0.7145], ["Cl", "8f", 0.2365, 0.3193, 0.228]], "relaxed_in": "r²SCAN+rVV10", "starting_structure": "a guess, made by putting other elements into a known structure and scaling its cell"}, "values": {"refractive_index_at_long_wavelengths": 2.12, "electronic_permittivity": 4.48, "refractive_index_at_589_nm": 2.27, "refractive_index_at_589_nm_by_polarisation": {"at 17° from c": 2.16, "at 10° from a": 2.28, "along b": 2.38}, "birefringence_at_long_wavelengths": 0.143, "birefringence_at_589_nm": 0.218, "abbe_number": 7.0, "onset_of_direct_absorption_at_1_per_μm_eV": 2.82, "onset_above_band_gap_eV": 0.14, "onset_of_direct_absorption_at_10_per_μm_eV": 2.96, "direct_absorption_at_589_nm_per_μm": 0, "efficiency_of_an_ideal_solar_cell_0.5_μm_thick_by_direct_absorption_percent": 6.4}, "ground_state": {"method": "r²SCAN+rVV10", "program": "dft", "energy_above_hull_meV_per_atom": 170, "magnetic_order": "none"}, "notes_on_the_results": {"notes": ["Every transition is moved up by 0.48 eV, which without the coupling would make the least direct gap 3.64 eV, as in HSE06. The coupling narrows r²SCAN's least direct gap by 0.82 eV, to 2.33 eV, which the shift makes 2.82 eV. It narrows r²SCAN's band gap by 0.83 eV, and the same change turns the 3.50 eV in HSE06 into 2.68 eV.", "Some polarisation reaches 1 per μm at 2.82 eV, and at 2.91 eV all of them do, a spread of 0.09 eV.", "Up to 10 eV, the mean ε₂, smoothed, has peaks of 3.1 at 3.2 eV, 6.5 at 5.4 eV and 6.4 at 6.7 eV.", "Sunlight (AM1.5G) offers 4.2 mA/cm² above the band gap of 2.68 eV, of which a film 500 nm thick on a mirror, with no reflection at its front, absorbs 2.9. With only the radiative loss of a perfect absorber with that gap, a film's efficiency would be 6.4%.", "Without the coupling, by the same functional and shift, absorption would reach 1 per μm at 3.66 eV, which is 0.16 eV above its band gap of 3.50 eV; the spread between polarisations would be 0.22 eV; the index at 589 nm would be 2.16; the Abbe number would be 14.3; a film's efficiency would be 0.6%."]}, "run_times": {"this_property": ["r²SCAN single point, 2 runs (12 atoms): 11 s (24 k-points) and 30 s (120 k-points) on 4 vCPUs (AMD EPYC).", "r²SCAN single point with band energies (12 atoms, 24 k-points, bands at 54 k-points): 5 s on 16 vCPUs (AMD EPYC).", "r²SCAN single point with band energies (12 atoms, 24 k-points, bands at 10 k-points): 12 s on 4 vCPUs (Intel Xeon).", "HSE06 single point (12 atoms, 24 k-points): 59 s on 16 vCPUs (Intel Xeon).", "r²SCAN+SOC single point with band energies (12 atoms, 24 k-points, with a search for the band edges): 4.0 min on 16 vCPUs (Intel Xeon).", "r²SCAN+SOC single point with independent-particle optics (12 atoms, 36 k-points, 288-point k-mesh for the optics, 132 empty bands): 15 min on 16 vCPUs (Intel Xeon).", "r²SCAN single point with independent-particle optics (12 atoms, 36 k-points, 288-point k-mesh for the optics, 66 empty bands): 67 s on 16 vCPUs (Intel Xeon).", "r²SCAN single point with independent-particle optics (12 atoms, 48 k-points, 66 empty bands): 8.9 min on 4 vCPUs (Intel Xeon).", "Together these used 6.2 vCPU-hours."]}}